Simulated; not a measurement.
{"formula": "Ti3W(PO4)6", "space_group": "R3", "property": "refractive index and optical absorption", "method": {"name": "r²SCAN by independent particles, moved to HSE06's gap, without excitons, local fields, phonons or spin–orbit coupling", "program": "dft", "known_error": "In our tests on 54 crystals with direct gaps over 1.2 eV, it missed the refractive index measured below the gap by 3% on average, while Abbe numbers were about a quarter too high, and absorption near the edge was often only half the measured."}, "notes": ["If p, d or f levels of W form a band edge, spin–orbit coupling mixes them, which can brighten a weak or forbidden transition, though not one that parity forbids.", "The onsets share the error of HSE06's gap. In our tests on 25 oxides of early transition metals to which it gave 2 to 4 eV, HSE06 missed the measured gap, mostly an edge of absorption, by 0.4 eV on average, and was usually too wide.", "Coordinates of k are in the reciprocal axes of the conventional cell.", "The remaining notes are on the crystal's structure and ground state.", "The gap in r²SCAN is typically 20 to 30% too narrow, by our tests."], "caution": "Some of these results are doubtful; see the notes after them.", "values": {"refractive_index_at_long_wavelengths": 1.86, "electronic_permittivity": 3.46, "refractive_index_at_589_nm": 1.92, "refractive_index_at_589_nm_by_polarisation": {"across c": 1.93, "along c": 1.91}, "birefringence_at_long_wavelengths": 0.018, "birefringence_at_589_nm": 0.022, "abbe_number": 18, "onset_of_direct_absorption_at_1_per_μm_eV": 3.99, "onset_above_band_gap_eV": 0.04, "onset_of_direct_absorption_at_10_per_μm_eV": 4.33, "direct_absorption_at_589_nm_per_μm": 0, "efficiency_of_an_ideal_solar_cell_0.5_μm_thick_by_direct_absorption_percent": 0.0}, "structure": {"cell": {"a": 8.517, "c": 21.923}, "sites": [["Ti", "3a", 0, 0, 0], ["Ti", "3a", 0, 0, 0.2187], ["Ti", "3a", 0, 0, 0.5019], ["W", "3a", 0, 0, 0.7184], ["P", "9b", 0.0005, 0.7229, 0.1106], ["P", "9b", 0.0009, 0.2849, 0.6078], ["O", "9b", 0.0159, 0.8235, 0.0522], ["O", "9b", 0.0147, 0.8263, 0.7671], ["O", "9b", 0.0477, 0.2029, 0.5546], ["O", "9b", 0.0569, 0.2095, 0.267], ["O", "9b", 0.1528, 0.4776, 0.6178], ["O", "9b", 0.1607, 0.478, 0.3336], ["O", "9b", 0.1711, 0.7119, 0.1207], ["O", "9b", 0.1809, 0.7215, 0.8319]], "relaxed_in": "r²SCAN", "starting_structure": "a calculated one from the Materials Project"}, "ground_state": {"method": "r²SCAN", "program": "dft", "energy_above_hull_meV_per_atom": 2, "magnetic_order": "none"}, "notes_on_the_results": {"notes": ["Every transition is moved up by 1.07 eV, which makes the least direct gap 3.99 eV, as in HSE06. The band gap in HSE06 is 3.95 eV, and without phonons nothing is absorbed between the two.", "The transition across r²SCAN's least direct gap, at the zone-boundary point k = (0, 0, 1.5), is weak: its Kane energy 2|p|²/m is 0.05 eV, as a mean over polarisations (0.00 across c and 0.15 along c). The first transition at that point whose mean Kane energy is 1 eV or more lies 1.45 eV higher.", "Up to 11 eV, the mean ε₂, smoothed, has peaks of 5.0 at 5.3 eV, 1.4 at 8.7 eV and 1.6 at 10.2 eV.", "Spin–orbit coupling, which is left out, narrows the least direct gap by 0.13 eV, and may move the onsets by as much."]}, "run_times": {"this_property": ["HSE06 single point with band energies (34 atoms, 3×3×3 k-mesh, bands at 5 k-points): 89 s on 16 vCPUs (AMD EPYC).", "r²SCAN single point with independent-particle optics, 2 runs (34 atoms, 50 k-points): 22 s (1 k-point for the optics, 73 empty bands) and 3.7 min (120 empty bands) on 16 vCPUs (AMD EPYC).", "Together these used 89 vCPU-minutes."]}}